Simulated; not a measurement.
{"series": "Core levels of the products of the adsorption of HBr on amorphous Al₂O₃", "what_changes": "how the surface is ended", "about": "These values are gathered from the members' own records, and the series may have further members that aren't given here. A pair of members is compared in the methods that have both. The methods disagree on it if two put it in opposite orders, each by more than any stated margin, and it's otherwise too close to tell if one is within that margin. Signs are counted likewise. A percentage is null where the mean size is within the margin. Agreement between methods doesn't show that they're right.", "quantities": [{"quantity": "Br 3d5/2 binding energy from the clean face's vacuum level, in eV", "methods_and_checks": ["Plane-wave PAW DFT in VASP 6.6.1, as the difference of total energies with and without a core hole, corrected on a surface for the hole's periodic images. Each functional takes the same structure, which r²SCAN+rVV10 in our DFT code relaxed, mostly from a learned potential's proposal. Each element's binding energies are tied to one measured line, so the functionals' agreement on their size shows little, and it's their changes between members that test them. The runs have a frozen core, and on our test molecules r²SCAN's 2p shifts of Al, Si, P and S were on average 6 to 7% larger than all-electron PySCF's, by up to 0.6 eV, and some metals' were off by as large a share or more. A small shift whose initial- and final-state parts nearly cancel can be off by a larger one. A member with unlike atoms of an element gives the sort that its note names. Unless the quantity names an element, that atom can be of another element from one member to the next, as the one that binds comes first. Outside metals each face has its own zero, its vacuum level, so a change of binding energy between faces includes that of their potentials, and spectra wouldn't show it as it stands. Members can differ in their site and coverage, and their own records have the known errors."], "members": [{"member": "bare amorphous Al₂O₃", "note": "3d5/2 of Br, bonded to Al of the surface; its sort is unchecked against measurements", "r²SCAN": 74.62, "HSE06": 74.62, "PBEsol": 74.63}, {"member": "amorphous Al₂O₃ with 7.2 OH per nm²", "note": "3d5/2 of Br (which has no bond to the surface); its sort is unchecked against measurements", "r²SCAN": 73.51, "HSE06": 73.47, "PBEsol": 73.57}], "agreement": {"margin": 0.1, "all methods": {"on_each_member's_sign": {"agree": 2, "disagree": 0}, "on_each_pair's_order": {"agree": 1, "disagree": 0}}, "HSE06 against r²SCAN": {"on_each_member's_sign": {"agree": 2, "disagree": 0}, "on_each_pair's_order": {"agree": 1, "disagree": 0}, "mean_difference": -0.02, "mean_absolute_difference_as_percent_of_the_mean_size": 0.0, "mean_absolute_difference_in_changes_between_members_as_percent_of_their_mean_size": 3.6}, "PBEsol against r²SCAN": {"on_each_member's_sign": {"agree": 2, "disagree": 0}, "on_each_pair's_order": {"agree": 1, "disagree": 0}, "mean_difference": 0.035, "mean_absolute_difference_as_percent_of_the_mean_size": 0.0, "mean_absolute_difference_in_changes_between_members_as_percent_of_their_mean_size": 4.5}}}, {"quantity": "shift from free HBr's Br bonded to H, in eV", "methods_and_checks": ["Plane-wave PAW DFT in VASP 6.6.1, as the difference of total energies with and without a core hole, corrected on a surface for the hole's periodic images. Each functional takes the same structure, which r²SCAN+rVV10 in our DFT code relaxed, mostly from a learned potential's proposal. Each element's binding energies are tied to one measured line, so the functionals' agreement on their size shows little, and it's their changes between members that test them. The runs have a frozen core, and on our test molecules r²SCAN's 2p shifts of Al, Si, P and S were on average 6 to 7% larger than all-electron PySCF's, by up to 0.6 eV, and some metals' were off by as large a share or more. A small shift whose initial- and final-state parts nearly cancel can be off by a larger one. A member with unlike atoms of an element gives the sort that its note names. Unless the quantity names an element, that atom can be of another element from one member to the next, as the one that binds comes first. Outside metals each face has its own zero, its vacuum level, so a change of binding energy between faces includes that of their potentials, and spectra wouldn't show it as it stands. Members can differ in their site and coverage, and their own records have the known errors."], "members": [{"member": "bare amorphous Al₂O₃", "note": "3d5/2 of Br, bonded to Al of the surface; counted from free HBr's Br bonded to H; its sort is unchecked against measurements", "r²SCAN": -2.74, "HSE06": -2.74, "PBEsol": -2.73}, {"member": "amorphous Al₂O₃ with 7.2 OH per nm²", "note": "3d5/2 of Br (which has no bond to the surface); counted from free HBr's Br bonded to H; its sort is unchecked against measurements", "r²SCAN": -3.85, "HSE06": -3.89, "PBEsol": -3.79}], "agreement": {"margin": 0.1, "all methods": {"on_each_member's_sign": {"agree": 2, "disagree": 0}, "on_each_pair's_order": {"agree": 1, "disagree": 0}}, "HSE06 against r²SCAN": {"on_each_member's_sign": {"agree": 2, "disagree": 0}, "on_each_pair's_order": {"agree": 1, "disagree": 0}, "mean_difference": -0.02, "mean_absolute_difference_as_percent_of_the_mean_size": 0.6, "mean_absolute_difference_in_changes_between_members_as_percent_of_their_mean_size": 3.6}, "PBEsol against r²SCAN": {"on_each_member's_sign": {"agree": 2, "disagree": 0}, "on_each_pair's_order": {"agree": 1, "disagree": 0}, "mean_difference": 0.035, "mean_absolute_difference_as_percent_of_the_mean_size": 1.1, "mean_absolute_difference_in_changes_between_members_as_percent_of_their_mean_size": 4.5}}}, {"quantity": "shift from the substrate's own line, of a surface atom that the species has changed, in eV", "methods_and_checks": ["Plane-wave PAW DFT in VASP 6.6.1, as the difference of total energies with and without a core hole, corrected on a surface for the hole's periodic images. Each functional takes the same structure, which r²SCAN+rVV10 in our DFT code relaxed, mostly from a learned potential's proposal. Each element's binding energies are tied to one measured line, so the functionals' agreement on their size shows little, and it's their changes between members that test them. The runs have a frozen core, and on our test molecules r²SCAN's 2p shifts of Al, Si, P and S were on average 6 to 7% larger than all-electron PySCF's, by up to 0.6 eV, and some metals' were off by as large a share or more. A small shift whose initial- and final-state parts nearly cancel can be off by a larger one. A member with unlike atoms of an element gives the sort that its note names. Unless the quantity names an element, that atom can be of another element from one member to the next, as the one that binds comes first. Outside metals each face has its own zero, its vacuum level, so a change of binding energy between faces includes that of their potentials, and spectra wouldn't show it as it stands. Members can differ in their site and coverage, and their own records have the known errors."], "members": [{"member": "bare amorphous Al₂O₃", "note": "2p3/2 of surface Al bonded to 3 O, and to Br of the species; its sort is unchecked against measurements", "r²SCAN": -0.1, "HSE06": -0.1, "PBEsol": -0.06}, {"member": "amorphous Al₂O₃ with 7.2 OH per nm²", "note": "1s of surface O bonded to 2 H and Al; its sort is unchecked against measurements", "r²SCAN": 3.43, "HSE06": 3.45, "PBEsol": 3.28}], "agreement": {"margin": 0.1, "all methods": {"on_each_member's_sign": {"agree": 1, "disagree": 0, "too_close_to_tell": 1}, "on_each_pair's_order": {"agree": 1, "disagree": 0}}, "HSE06 against r²SCAN": {"on_each_member's_sign": {"agree": 1, "disagree": 0, "too_close_to_tell": 1}, "on_each_pair's_order": {"agree": 1, "disagree": 0}, "mean_difference": 0.01, "mean_absolute_difference_as_percent_of_the_mean_size": 0.6, "mean_absolute_difference_in_changes_between_members_as_percent_of_their_mean_size": 0.6}, "PBEsol against r²SCAN": {"on_each_member's_sign": {"agree": 1, "disagree": 0, "too_close_to_tell": 1}, "on_each_pair's_order": {"agree": 1, "disagree": 0}, "mean_difference": -0.055, "mean_absolute_difference_as_percent_of_the_mean_size": 5.4, "mean_absolute_difference_in_changes_between_members_as_percent_of_their_mean_size": 5.4}}}]}